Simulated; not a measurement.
{"formula": "HfB2", "space_group": "P6/mmm", "property": "Raman spectrum", "method": {"name": "harmonic modes at Γ, from force constants by perturbation theory in r²SCAN", "program": "The DFT code, with our own scripts for the modes and their symmetries", "known_error": "In our tests on 8 metals, half of 23 measured Raman lines were met within 2.1%, but three were 13 to 15% off."}, "notes": ["The lines' areas aren't calculated.", "The k-points can move a metal's low modes far: in our tests a denser mesh raised one by half in one metal, and made a large imaginary one real in another.", "The values leave out spin–orbit coupling."], "caution": "Some of these results are doubtful; see the notes after them.", "values": {"lines_allowed_by_symmetry": 1, "strongest_line_cm-1": 813, "strongest_line_percent_of_area": null, "strongest_line_efficiency_1e-9_per_cm_per_sr": null, "total_efficiency_1e-9_per_cm_per_sr": null, "lines": [{"frequency_cm-1": 813, "symmetry": "E2g", "kinetic_energy_and_motion": "B 100%; stretches B–B"}], "optical_modes_by_where_symmetry_allows_them": {"Raman": "E2g", "infrared": "A2u + E1u", "neither Raman nor infrared": "B1g"}}, "structure": {"cell": {"a": 3.136, "c": 3.479}, "sites": [["Hf", "1a", 0, 0, 0], ["B", "2d", "1/3", "2/3", 0.5]], "relaxed_in": "r²SCAN", "starting_structure": "a measured one from the Crystallography Open Database"}, "ground_state": {"method": "r²SCAN", "program": "dft", "energy_above_hull_meV_per_atom": 0, "magnetic_order": "none"}, "notes_on_the_results": {"notes": ["In r²SCAN the crystal has no gap, so any laser would be in resonance.", "A separate calculation of its harmonic spectrum, by frozen waves, found no imaginary mode at its own wavevectors."]}, "run_times": {"this_property": ["r²SCAN DFPT Γ-point phonons with their ground state (3 atoms, 8,379 k-points): 2.3 min on 16 vCPUs (AMD EPYC)."]}}